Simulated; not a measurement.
{"fragment": "MoCl5", "formula": "MoCl5", "covered_by": "N(CH3)2*, 4 in the cell, or 3.0 a nm²", "face": "Mo₃Si(110)", "about": "Part of a network of reactions for the thermal atomic layer deposition of Mo3Si on itself. The slab was cut from the crystal at rev-vdW-DF2's lattice (a = 4.891 Å), and is 6.7 Å thick, with its lowest 44% of atoms held and Si outermost. In rev-vdW-DF2 it had the lowest surface energy of 15 endings of 5 low-index faces that aren't polar, each in its smallest cell, at chemical potentials midway between those of the film's equilibria with its two neighbouring solids. In rev-vdW-DF2's tests of this slab with Cl, CO and an adatom, a finer k-mesh than the energies' moved an energy of adsorption by up to 0.008 eV (0.5%), a wider cell (where the site was the same) by 0.005 eV (0.3%), and more held layers by 0.05 eV (3.1%), where the percentages are of those energies' mean size.", "method": "Plane-wave PAW DFT in our DFT code. rev-vdW-DF2 made the structures and vibrations, from starts that learned potentials proposed, and r²SCAN+rVV10, optB88-vdW and RPBE are single points on those structures. optB88-vdW is close kin to rev-vdW-DF2, so their agreement shows little. RPBE has no dispersion, so it binds large fragments too weakly, to the slab and to each other. A star marks what is adsorbed. Energies are electronic, with no zero-point energy unless they say so. PET-MAD ran with D3 dispersion. The slab is Mo48Si24, with its lowest 32 atoms held, in a cell of 1.35 nm² by 25 Å, with a dipole correction. Its k-mesh is 2×2 shifted for structures and 3×3 shifted for energies, which are extrapolated from a Gaussian smearing of 0.2 eV. Each energy had a search for lower electronic states. rev-vdW-DF2's also tested for a magnet, and the other methods have spin only where it found one. In a bond or a structure the slab's atoms are marked (s) and the layer's (l), and z is from the slab's highest atom under the layer alone. Atoms count as bonded within 1.22 times the sum of their covalent radii plus 0.1 Å, and hollows of different stacking aren't told apart. Wavenumbers are with the slab held still, so by the reduced mass the stretch of a bond to one of its atoms is too low, by up to about half where that atom is much the lighter. The layer is held still too, so the stretch of a heavy atom's bond to one of its light atoms can be several times too low. The layer's copies are spectators, and whatever the equation names is added to them. Every structure has that same count, which stay whole on the slab but are arranged anew, and its energy is taken against the layer alone, as its own search arranged it, which needn't be the lowest way. What is added can squeeze the spectators into the rest of a small cell, which can cost more than on a wide face at this coverage. Only a metal atom that is added, bare or in a complex, may bond to spectators, and not if one of its ligands is their like. Any other bond to one counts as another species, and so as another step. Whether such a layer would form, or last at a process's temperature, isn't tested here.", "the_layer_alone_in_rev-vdW-DF2": {"copies_by_their_bonds": {"N to 1 Mo and 1 Si": 4}}, "known_errors": ["Against 9 binding energies of H, O and small molecules on Ru, Rh and Ir, derived from measurements, the mean absolute error was 0.33 eV (29% of the mean size) in rev-vdW-DF2, 0.49 (43%) in r²SCAN+rVV10, 0.33 (29%) in optB88-vdW and 0.29 (25%) in RPBE. In rev-vdW-DF2, all of them were too strong. RPBE's error is mostly that of NH₃ and two alkanes, which it binds too weakly or not at all. In rev-vdW-DF2, 7 differences between them of over 0.2 eV (0.61 on average) were 25% off, and 100% had the right sign. So rev-vdW-DF2 missed our pass mark (0.2 eV and 25%, with differences under 50% off and 85% right in sign). Trends between faces are barely tested. No measured case had a halogen, a precursor or a large ligand, or was on Mo or a compound.", "In all 26 whole reactions that were checked against tabulated enthalpies (of metal halides, carbonyls and RuO₄), all four methods put the way from the gaseous precursor to the film too far uphill, by a mean 1.6 to 1.9 eV a molecule (47% to 57% of the mean size). Their spread doesn't show this error, and how it's shared among the steps is unknown.", "That check is of clean faces. Among spectators only two values were checked, water's binding among O on Ru and CO's barrier to burning among O on Rh (with 0.44 of a layer, against the measured 0.5), and the mean absolute error was 0.18 eV (20% of the mean size) in rev-vdW-DF2, 0.33 (37%) in r²SCAN+rVV10, 0.18 (21%) in optB88-vdW and 0.27 (30%) in RPBE. These are too few for a pass.", "A lower arrangement may exist. A fragment that is no step's reactant has seldom had such a start.", "Of 161 random states and tops on covered faces, a search twice as long from another seed found one lower by over 0.1 eV for 29 (18%), by 1.12 eV at most, and only a higher one for 25. It found one for 1 of the 2 that had none.", "In 14 random cases with no spin in the narrower cells, VASP's r²SCAN+rVV10 gave the saddles' heights over their two ends within 0.008 eV of this program's on average (1.0% of their mean size), and 0.04 eV at worst."], "search": "The learned potential PET-MAD relaxed 56 starts, and then 32 changes to the lowest. The starts brought the free molecule down onto the layer or into a hole in it, or took its poses from the clean face, so a lower form may lie behind a barrier. Another learned potential relaxed the lowest again. DFT relaxed 5 of the proposed structures.", "reaction": "MoCl5(g) → MoCl5*", "its_energy_eV": {"covered": {"rev-vdW-DF2": -3.13, "r²SCAN+rVV10": -3.45, "optB88-vdW": -3.19, "RPBE": -0.58, "range": "2.87 eV, 111% of their mean size (0.32 eV without RPBE)", "signs": "agree"}, "clean": {"rev-vdW-DF2": -3.71, "r²SCAN+rVV10": -3.9, "optB88-vdW": -3.64, "RPBE": -2.01}}, "rise_from_the_clean_face_eV": {"rev-vdW-DF2": 0.58, "r²SCAN+rVV10": 0.45, "optB88-vdW": 0.46, "RPBE": 1.43, "range": "0.98 eV, 134% of their mean size (0.13 eV without RPBE)", "signs": "agree"}, "entrance": "PET-MAD pressed the molecule through the layer onto the slab and lifted it off in several ways, and DFT relaxed only the highest point of the lowest one or two, with the height of its centre held and springs that keep its bonds from stretching far, which can raise it. A point whose layer then moved by over 0.8 Å is passed over, so the easiest way in may be lower. It lay 4.7 Å from the slab, and at -1.10 eV against the free molecule in rev-vdW-DF2. So no clear barrier over the gas was seen, but the potential may hide one further in.", "in_rev-vdW-DF2": {"bonded": "Mo to 2 Mo and 2 Si; Cl to 1 Si (×2); Cl to 1 Mo (×2)", "bonded_on_the_clean_face": "Mo to 2 Mo and 2 Si; Cl to 1 Mo (×2); Cl to 1 Si (×2)", "bonds_to_the_slab_Å": {"Mo1–Si(s)": [2.72, 2.83], "Mo1–Mo(s)": [2.8, 2.82], "Cl3–Si(s)": [2.29], "Cl4–Mo(s)": [2.55], "Cl5–Si(s)": [2.36], "Cl6–Mo(s)": [2.56]}, "own_bonds_Å": {"Mo1–Cl2": 2.41, "Mo1–Cl3": 2.48, "Mo1–Cl4": 2.4, "Mo1–Cl5": 2.49, "Mo1–Cl6": 2.41}, "bader_charge_e": -1.64, "bader_charges_e": {"Mo1": 1.22, "Cl2": -0.56, "Cl3": -0.62, "Cl4": -0.54, "Cl5": -0.59, "Cl6": -0.54}, "work_function_eV": {"the_layer_alone": 3.42, "with_it": 4.72}, "moment_of_the_cell_μB": 0.79, "to_the_nearest_spectators_Å": ["Cl5–H(l) 2.41", "Cl4–H(l) 2.55", "Cl3–H(l) 2.63"], "structure_Å": "Mo1 0.00 0.00 1.82; Cl2 -0.02 0.03 4.23; Cl3 0.36 -2.41 2.26; Cl4 -2.36 -0.42 1.88; Cl5 -0.61 2.38 2.20; Cl6 2.38 0.37 1.93; Mo(s) -1.55 -0.23 -0.52; Mo(s) 1.59 0.06 -0.48; Si(s) 0.14 -2.16 -0.01; Si(s) -0.09 1.96 -0.07; H(l) 1.49 3.26 1.39; H(l) -2.22 -2.66 3.10; H(l) 1.40 -4.80 2.59"}, "doubts": ["Some of these results are doubtful; see the notes after them."], "notes_on_the_results": {"doubts": ["On PET-MAD 14 of 112 starts of MoCl5* on the clean face broke up, so it may split as it lands. Its state is only the lowest that stayed whole."]}, "run_times": ["a search for a fragment's layers with the learned potential PET-MAD (162 atoms): 3,865 s on 16 vCPUs (AMD EPYC).", "anneals by molecular dynamics, and relaxations with a learned potential, and not DFT (108 atoms): 82 s on one shared H100.", "relaxations with a learned potential, and not DFT, 2 runs (108 to 114 atoms): 1 to 2 s each on one shared H100.", "rev-vdW-DF2 relaxation of a slab in our DFT code, 10 runs (108 to 114 atoms): 122 to 1,420 s each on 16 vCPUs (AMD EPYC, Intel Xeon).", "rev-vdW-DF2 single point on a slab in our DFT code, with a search for lower electronic states, 4 runs (108 atoms): 27 to 396 s each on 16 vCPUs (AMD EPYC).", "a search for a fragment's poses with the learned potential PET-MAD (78 atoms): 893 s on 16 vCPUs (AMD EPYC).", "a search for a fragment's poses among spectators with the learned potential PET-MAD (114 atoms): 1,277 s on 16 vCPUs (AMD EPYC).", "r²SCAN+rVV10 single point on a slab in our DFT code, with a search for lower electronic states, 2 runs (108 atoms): 167 to 222 s each on 16 vCPUs (AMD EPYC).", "optB88-vdW single point on a slab in our DFT code, with a search for lower electronic states, 2 runs (108 atoms): 64 s each on 16 vCPUs (AMD EPYC).", "RPBE single point on a slab in our DFT code, with a search for lower electronic states, 2 runs (108 atoms): 50 to 54 s each on 16 vCPUs (AMD EPYC).", "rev-vdW-DF2 single point on a slab in our DFT code, with a search for lower electronic states, 2 runs (114 atoms): 154 to 322 s each on 32 vCPUs (AMD EPYC).", "rev-vdW-DF2 force constants of an adsorbate by finite differences in our DFT code (114 atoms): 1,441 s on 16 vCPUs (Intel Xeon).", "r²SCAN+rVV10 single point on a slab in our DFT code, with a search for lower electronic states, 2 runs (114 atoms): 303 to 430 s each on 32 vCPUs (AMD EPYC, Intel Xeon).", "optB88-vdW single point on a slab in our DFT code, with a search for lower electronic states, 2 runs (114 atoms): 190 to 201 s each on 32 vCPUs (AMD EPYC).", "RPBE single point on a slab in our DFT code, with a search for lower electronic states, 2 runs (114 atoms): 153 to 165 s each on 32 vCPUs (AMD EPYC).", "rev-vdW-DF2 relaxation with a molecule's height held in our DFT code, with the learned potential PET-MAD choosing the steps, 2 runs (114 atoms): 377 to 399 s each on 16 vCPUs (AMD EPYC, Intel Xeon)."]}